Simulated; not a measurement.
{"formula": "CuBSe2", "space_group": "Pna2_1", "property": "point defect", "of": {"defect": "B vacancy"}, "method": {"name": "HSE06 supercell at one k-point, with the atoms held where r²SCAN left them after a search in PBEsol, and corrected for its size", "program": "VASP 6.6.1, with our DFT code for the band gap and the permittivities, and pydefect 0.10.1 for the correction"}, "notes": ["Charges from +1 to −3 were calculated, in a supercell of 64 atoms whose images lie 11.3 Å apart. There, at one mean-value k-point, away from Γ, VASP relaxed 36 defect structures with PBEsol, and then, with r²SCAN, the best at each charge that the defect held. A relaxation stops, often at its first step in the second functional, once it is predicted to gain under 4 meV more in the first or 8 meV in the second, and that gain is counted. One that runs out of steps may have up to 50 meV left. The size correction (after Kumagai and Oba) uses a static permittivity of 9.3 to 9.8 by axis.", "At a charge of −1 or above, the vacancy's holes can bond the anions around it in many ways. So further starting structures brought those anions together, or moved one towards the empty site. The most promising new structures, if any, were also relaxed in r²SCAN, and count where it finds them clearly lower. A still lower one isn't ruled out.", "The remaining notes are on the crystal's structure and ground state.", "r²SCAN puts Cu's and Ag's filled d levels too high, so such a compound's gap is typically 0.6 to 1.1 eV too narrow, and can close."], "caution": "Some of these results are doubtful; see the notes after them.", "values": {"host_band_gap_eV": 2.6, "stable_charges": [0, -1, -2, -3], "transition_levels": [{"charges": "0/-1", "above_valence_band_eV": null, "below_conduction_band_eV": null}, {"charges": "-1/-2", "above_valence_band_eV": null, "below_conduction_band_eV": null}, {"charges": "-2/-3", "above_valence_band_eV": null, "below_conduction_band_eV": null}]}, "structure": {"cell": {"a": 6.137, "b": 7.381, "c": 5.986}, "sites": [["Cu", "4a", 0.0876, 0.1257, 0], ["B", "4a", 0.0647, 0.6266, 0.0084], ["Se", "4a", 0.0577, 0.6044, 0.6558], ["Se", "4a", 0.1072, 0.144, 0.607]], "relaxed_in": "r²SCAN", "starting_structure": "a calculated one from the Alexandria database"}, "ground_state": {"method": "r²SCAN", "program": "our DFT code", "energy_above_hull_meV_per_atom": 44, "magnetic_order": "none"}, "notes_on_the_results": {"notes": ["VASP then ran HSE06 on five of the defect's structures and on the perfect cell, with the atoms held. Those are the states that were stable in r²SCAN or might become so, and the hybrid hasn't tested any other charge. The valence-band top is the perfect cell's highest level, moved by r²SCAN's step from its k-point to the true top, and the gap of 2.6 eV is HSE06's by our DFT code.", "A carrier is widely spread in the hybrid. In so small a cell its exchange with itself and the size correction then make its level too deep, so that isn't settled. In our tests such acceptors came out 0.15 to 0.35 eV deeper than measured.", "As the Fermi level rises through the gap, the defect's charge goes from 0 to −1, then −2, then −3. (0/−1) isn't settled, and came out 0.40 eV above the valence-band top and 2.20 eV below the conduction-band bottom. (−1/−2) isn't settled, and came out 0.72 eV above the valence-band top and 1.88 eV below the conduction-band bottom. (−2/−3) isn't settled, and came out 1.26 eV above the valence-band top and 1.34 eV below the conduction-band bottom. No positive state was found to be stable in the gap (though the crossing (+1/0) lies only 0.16 eV inside the valence band).", "Counting from the valence-band top, the study from r²SCAN's energies, in the same gap, has (0/−1) at 0.16 eV; (−1/−2) at 0.52 eV; (−2/−3) at 0.96 eV.", "At a charge of −3, its 4 nearest Se (at first 2.06 to 2.12 Å away) move by under 0.05 Å on average. At a charge of −2, with one unpaired electron and 33% of the atoms' spin on two Se, its 4 nearest Se (at first 2.06 to 2.12 Å away) move about 0.05 Å outwards. At a charge of −1, its 4 nearest Se (at first 2.06 to 2.12 Å away) move about 0.05 Å outwards. At a charge of 0, with one unpaired electron and 41% of the atoms' spin on two Se, its 4 nearest Se (at first 2.06 to 2.12 Å away) move about 0.05 Å outwards.", "At a charge of 0, −1 and −2 a carrier has a wide orbital, which in so small a cell gains up to 0.12 eV too much by exchange with itself, so it may be bound that much less.", "In r²SCAN another spin lay about as low at a charge of −1. The hybrid wasn't run with that spin, so such a charge may be more stable than it seems here.", "HSE06 often makes so wide a gap too narrow, by a few tenths of an eV or, in the widest, by over 2 eV, so levels may lie further from one edge or both than is given, and one just inside the true gap may be missed.", "Another form of this crystal is 2 meV per atom lower, so this one may be unstable to a distortion that this supercell can't hold."], "on_the_method": {"known_error": "This sort of defect wasn't checked systematically, but donors' levels deeper than 0.1 eV were 0.3 eV from measured ones on average, and anion vacancies' 0.5 eV."}}, "run_times": {"this_property": ["Our DFT code, r²SCAN single point (16 atoms, 36 k-points): 13 s on 4 vCPUs (AMD EPYC).", "Our DFT code, HSE06 single point with band energies (16 atoms, 32 k-points, bands at 4 k-points): 2.3 min on 16 vCPUs (AMD EPYC).", "Our DFT code, r²SCAN single point with band energies (16 atoms, 64 k-points, bands at 4 k-points): 21 s on 4 vCPUs (AMD EPYC).", "Our DFT code, r²SCAN DFPT Γ-point phonons, permittivity and Born charges with their ground state (16 atoms, 72 k-points, further k-points of its own for the field's response): 2.1 min on 16 vCPUs (AMD EPYC).", "pydefect, finite-size charge corrections, 40 runs: 2 to 3 s each on 4 vCPUs, summing to 97 s.", "Its runs, timed or not, include those on the perfect crystal, and the semilocal search for the defect's structures."]}}